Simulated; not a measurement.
{"formula": "BaSrMgAsP", "space_group": "Cmc2_1", "property": "piezoelectric response", "method": {"name": "r²SCAN+rVV10, from the Berry phases and stresses of strained cells, the Born charges and the vibrations at Γ, at 0 K, with the response to a field in r²SCAN", "program": "dft", "known_error": "In our tests of r²SCAN on three crystals like wurtzite, d₃₃ was 2 to 20% from the measured one, and a soft crystal's coefficients, or those whose electrons' and atoms' parts largely cancel, can be much further off."}, "notes": ["The coefficients are the independent ones of one domain, in Voigt's notation, with x along a and y in the plane of a and b. e is for a held strain, and d for a free crystal. Both change sign in the inverted crystal.", "The remaining notes are on the crystal's structure and ground state.", "The gap in r²SCAN+rVV10 is typically 20 to 30% too narrow, by our tests."], "values": {"largest_longitudinal_e_C_per_m2": 0.48, "largest_longitudinal_d_pC_per_N": 13.4, "largest_shear_d_pC_per_N": 22.0, "size_of_hydrostatic_d_pC_per_N": 3.0, "largest_longitudinal_g_mV_m_per_N": 95.2, "largest_thickness_coupling_k2_percent": 2.9, "largest_shear_thickness_coupling_k2_percent": 6.8, "largest_clamped_film_e31f_C_per_m2": 0.69, "largest_harvesting_figure_GPa": 3.6, "e_C_per_m2": {"e15": 0.03, "e24": 0.32, "e31": -0.09, "e32": 0.45, "e33": -0.48}, "d_pC_per_N": {"d15": 0.7, "d24": 13.2, "d31": -1.0, "d32": 11.4, "d33": -13.4}, "elastic_constants_GPa": {"C11": 94.6, "C12": 30.6, "C13": 26.1, "C22": 77.1, "C23": 29.5, "C33": 58.7, "C44": 23.9, "C55": 35.5, "C66": 37.8}}, "structure": {"cell": {"a": 4.463, "b": 17.176, "c": 7.645}, "sites": [["Ba", "4a", 0, 0.2064, 0], ["Sr", "4a", 0, 0.0351, 0.3307], ["Mg", "4a", 0, 0.4073, 0.1768], ["As", "4a", 0, 0.442, 0.5344], ["P", "4a", 0, 0.1624, 0.5974]], "relaxed_in": "r²SCAN+rVV10", "starting_structure": "a calculated one from the Open Quantum Materials Database"}, "ground_state": {"method": "r²SCAN+rVV10", "program": "dft", "energy_above_hull_meV_per_atom": 0, "magnetic_order": "none"}, "notes_on_the_results": {"notes": ["The longitudinal e is largest in size along c, at −0.48 C/m². Of that, 0.00 comes from the electrons with the atoms held, and −0.48 from the atoms' shifts.", "A plate's most nearly longitudinal thickness vibration has a coupling k² of up to 2.9%, with the plate's normal along c. Along it, the static permittivity with the cell held is 14.6, and the stiffness against stretching is 59 GPa. A shear thickness vibration's k² is up to 6.8%, with the normal along (x, y, z) = (0.00, 0.50, 0.87). Its motion is along (x, y, z) = (0.00, 0.80, −0.60), with an e of 0.43 C/m² in size and a stiffness at zero field of 19.6 GPa. The static permittivity along that normal is 14.8.", "In a film that its substrate holds in the plane, the transverse coefficient e₃₁,f, which is the charge on its faces for a stretch in the plane, is up to 0.69 C/m² in size, with the film's normal along c. With that normal, e₃₁,f is +0.69 C/m² for a stretch along (x, y, z) = (0.00, 1.00, 0.00), against +0.12 for one across that. Of the +0.69, −0.02 comes from the electrons with the atoms held, and +0.71 from the atoms' shifts. The harvesting figure e₃₁,f²/ε is up to 3.6 GPa, with the normal along c, where the film's relative permittivity is 15.1.", "In size, the largest longitudinal d is 13.4 pC/N, along c. The largest voltage coefficient g of a plate with electrodes on its faces, which is d over the free crystal's permittivity, both along its normal, is 95.2 mV m/N, along c. The largest shear coefficient of any cut is 22.0 pC/N in size, with the field along (x, y, z) = (0.00, 0.53, 0.85), and the shear in a plane that contains the field. The hydrostatic coefficient, which is the polarisation that an equal pressure on all sides gives, is 3.0 pC/N in size. For a field along the polar axis, in whichever sense gives the larger result, the least of the three principal strain coefficients is −11.4 pC/N."]}, "run_times": {"this_property": ["r²SCAN+rVV10 finite-difference Γ-point phonons with their ground state (10 atoms, 80 k-points): 96 s on 16 vCPUs (AMD EPYC).", "r²SCAN DFPT permittivity and Born charges with their ground state (10 atoms, 80 k-points, further k-points of its own for the field's response): 48 s on 16 vCPUs (AMD EPYC).", "r²SCAN+rVV10 single point with Berry-phase polarisation, 7 runs (10 atoms, 320 k-points): 15 to 26 s each on 16 vCPUs (AMD EPYC), summing to 2.3 min.", "Together these used 75 vCPU-minutes."]}}